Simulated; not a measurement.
{"formula": "CsUV3O11", "space_group": "P2_1/c", "property": "relaxed structure and formation energy", "method": {"name": "r²SCAN+rVV10", "program": "dft", "known_error": "On compounds of Pa to Cm in our tests, with or without rVV10, it missed over 50 measured formation enthalpies by 0.07 to 0.08 eV per atom and 147 volumes by 2.2% on average. Its competing phases and elements may have used any of our builds. Put on one zero, their energies agreed within 0.13 meV per atom in nine of ten, but about one magnetic run in fifty ended in another state."}, "notes": ["The values with spin–orbit coupling rest on a further run, with no atom moved. All the others leave it out. With Pa to Cm we haven't tested the coupling's effect on the formation energy against measurement, and it can differ much between functionals and between programs.", "The hull is built from a list of measured and predicted phases of these elements, in the same method. Most of those were relaxed by a learned potential and then loosely by DFT, which in a few left the potential's cell as it was.", "In our tests the cohesive energies of 22 transition metals missed by 0.4 eV per atom on average, and a compound carries its elements' errors in proportion.", "In our tests the cohesive energies of Th to Cm missed by up to 1 eV per atom.", "A label such as V1 counts that element's sites, in the structure's order.", "The formation energy is relative to bcc Cs, α-U, bcc V and O₂ molecules.", "Our list of phases has no other structure of this formula, so none was compared.", "Uranium has no stable isotope, so this crystal is radioactive.", "Where empty 5f levels set the gap, that in r²SCAN+rVV10 can be far narrower than a hybrid functional's, and we haven't tested it against measurement.", "With spin–orbit coupling a gap in r²SCAN+rVV10 is usually too narrow, so it needn't be nearer the real one than the gap without."], "caution": "Some of these results are doubtful; see the notes after them.", "values": {"formation_energy_eV_per_atom": -2.768, "energy_above_hull_meV_per_atom": 0, "cohesive_energy_eV_per_atom": 6.08, "band_gap_eV": 2.23, "gap_is_direct": true, "least_direct_gap_eV": 2.23, "density_g_per_cm3": 5.04, "volume_Å3_per_atom": 14.41, "magnetic_order": "none", "formation_energy_with_spin_orbit_eV_per_atom": -2.774, "band_gap_with_spin_orbit_eV": 2.09, "least_direct_gap_with_spin_orbit_eV": 2.09, "dimensions_of_bonding": 3, "is_polar": false, "nearest_neighbours_Å": {"V–O": 1.58, "U–O": 1.77, "Cs–O": 2.97}, "neighbours": {"Cs": "13 O at 2.97 to 3.84 Å and 1 V at 3.53 Å [2 more O at 4.15 to 4.25 Å]", "U": "8 O (2 at 1.77 to 1.80 and 6 at 2.42 to 2.47 Å, the nearest two 178° apart) [distorted UO₈ hexagonal bipyramid]", "V1, V2 and V3": "5 O (1 at 1.58 to 1.60 and 4 at 1.84 to 1.86 Å) [VO₅ square pyramid]", "O1": "1 V at 1.60 Å and 3 Cs (1 at 3.21, 1 at 3.38 and 1 at 3.65 Å)", "O2": "1 V at 1.60 Å and 3 Cs (1 at 2.97, 1 at 3.34 and 1 at 3.61 Å)", "O3": "1 U at 1.80 Å and 3 Cs (1 at 3.06, 1 at 3.36 and 1 at 3.84 Å)", "O4, O5 and O9": "2 V at 1.84 to 1.85 Å (137 to 149° apart) and 1 U at 2.42 to 2.45 Å", "O6, O7 and O8": "2 V at 1.84 to 1.86 Å (148 to 149° apart), 1 U at 2.45 to 2.47 Å and 1 Cs at 3.33 to 3.45 Å", "O10": "1 U at 1.77 Å", "O11": "1 V at 1.58 Å"}, "shortest_distances_of_other_pairs_Å": {"U–V": 3.42, "V–V": 3.43}, "lowest_mixture_of_other_formulas": [{"formula": "CsUVO6", "space_group": "P2_1/c", "share_of_atoms": 0.562, "formation_energy_eV_per_atom": -2.964, "structure_is_from": "the Materials Project"}, {"formula": "V2O5", "space_group": "P4/n", "share_of_atoms": 0.438, "formation_energy_eV_per_atom": -2.507, "structure_is_from": "our own calculations"}], "energy_above_that_mixture_meV_per_atom": -4}, "measured": ["Measured at an unlisted temperature: a = 12.095 Å, b = 6.832 Å, c = 11.904 Å and β = 106.99° (Duribreux et al., Journal of Solid State Chemistry, 1999; COD 1004149). The relaxed volume is 1.9% smaller. In the measured cell, the relaxed fractional coordinates put every atom within 0.14 Å of its measured place.", "Measured: volume 14.70 Å³/atom (diffraction)."], "structure": {"cell": {"a": 12.035, "b": 6.799, "c": 11.868, "beta": 108.23}, "sites": [["Cs", "4e", 0.0562, 0.2348, 0.3781], ["U", "4e", 0.3198, 0.5013, 0.193], ["V", "4e", 0.2716, 0.7494, 0.9276], ["V", "4e", 0.274, 0.0042, 0.1786], ["V", "4e", 0.3646, 0.249, 0.9569], ["O", "4e", 0.1312, 0.7448, 0.8822], ["O", "4e", 0.134, 0.0199, 0.1351], ["O", "4e", 0.1625, 0.0092, 0.6418], ["O", "4e", 0.3074, 0.6913, 0.5867], ["O", "4e", 0.3088, 0.6918, 0.7914], ["O", "4e", 0.3075, 0.0049, 0.8969], ["O", "4e", 0.3119, 0.0041, 0.4826], ["O", "4e", 0.3175, 0.1909, 0.0879], ["O", "4e", 0.3201, 0.1905, 0.2971], ["O", "4e", 0.475, 0.5033, 0.2429], ["O", "4e", 0.5031, 0.2451, 0.0014]], "relaxed_in": "r²SCAN+rVV10", "before_relaxation": {"source": "a measured one from the Crystallography Open Database", "space_group": "P2_1/c", "cell": {"a": 12.095, "b": 6.832, "c": 11.904, "beta": 106.99}, "sites": [["Cs", "4e", 0.0566, 0.2337, 0.3798], ["U", "4e", 0.3177, 0.5008, 0.1969], ["V", "4e", 0.2703, 0.7499, 0.9328], ["V", "4e", 0.2732, 0.004, 0.1838], ["V", "4e", 0.3616, 0.2494, 0.9593], ["O", "4e", 0.13, 0.749, 0.8912], ["O", "4e", 0.135, 0.016, 0.1444], ["O", "4e", 0.1648, 0.008, 0.6537], ["O", "4e", 0.306, 0.691, 0.5903], ["O", "4e", 0.3065, 0.691, 0.7965], ["O", "4e", 0.3089, 0.003, 0.9016], ["O", "4e", 0.3097, 0.003, 0.4874], ["O", "4e", 0.315, 0.192, 0.0931], ["O", "4e", 0.318, 0.191, 0.2996], ["O", "4e", 0.4695, 0.503, 0.2404], ["O", "4e", 0.499, 0.248, 0.002]]}}, "notes_on_the_results": {"notes": ["DFT reaches this structure both by itself and after a learned potential has taken the relaxation's first steps. No distortion of lower symmetry was looked for, except any that an order of spins or orbitals brings, so the crystal may be unstable against one.", "Through its 8 O, U shares edges with 6 V. Through its 5 O, each V shares edges with 2 U, and corners with 4 V (V–O–V 137 to 149°). That count leaves out Cs.", "The strongest bonds, judged by their lengths, form layers, but the longer bonds between those add up to enough for the network to count as three-dimensional. They wouldn't if all were about 0.1 Å longer, so calling it three-dimensional says little about how firmly the layers hold.", "The V₂O₅ in the mixture lies 13 meV per atom below a measured form, which is in space group Pmmn (COD 2020756).", "The relaxed crystal is itself among the listed phases, one from the Materials Project, and the Materials Project or the COD lists a sample in its space group.", "No moments survive from a start with parallel spins.", "The band gap is direct, at the zone-boundary point k = (0.5, 0, 0). Here k is in the reciprocal axes of the conventional cell.", "Its band edges weren't searched for again with spin–orbit coupling, so its gap with that may be too wide."]}, "run_times": {"relaxation_and_ground_state": ["The learned potential PET-OMat, first guess at the structure, which DFT may not use (64 atoms): 25 s on 4 vCPUs (AMD EPYC).", "r²SCAN+rVV10 single point, 4 runs (64 atoms): from 13 s (9 k-points) to 31 s (48 k-points) on 16 vCPUs (AMD EPYC), summing to 96 s.", "r²SCAN+rVV10 relaxation, 2 runs (64 atoms): 3.8 min (9 k-points, 8 steps) and 8.0 min (12 k-points, 17 steps) on 16 vCPUs (AMD EPYC).", "r²SCAN+rVV10 single point with band energies, 2 runs (64 atoms, 12 k-points): 44 s (bands at 19 k-points) and 78 s (bands at 57 k-points) on 16 vCPUs.", "r²SCAN+rVV10+SOC single point with band energies (64 atoms, 9 k-points, bands at 14 k-points): 74 s on 16 vCPUs (Intel Xeon).", "Together these used 4.5 vCPU-hours."]}}